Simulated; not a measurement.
{"formula": "Ta2NiP", "space_group": "Amm2", "property": "Bader charges", "method": {"name": "r²SCAN, with Bader's analysis of the density", "program": "our DFT code", "known_error": "In our tests on over 100 crystals, our DFT code's and VASP's mean charges of an element differed by 0.01 e in the median, and by about 0.3 e at most, in perchlorates, where our DFT code's match a calculation with all the electrons."}, "notes": ["Sites are numbered by element in the order of the structure's list, and are given only where an element's atoms differ by 0.05 e or more.", "A Bader charge is not an oxidation state: in a salt it's usually smaller, and in an alloy it also counts how the atoms share the space.", "Our own script averages the atoms' charges, and gives any maximum of the density on a bond between two like atoms of a non-metal or metalloid to those atoms.", "Electrons between the atoms, as in an electride, count as an atom's unless the density has a maximum there.", "The values leave out spin–orbit coupling."], "caution": "The crystal's structure or ground state is in some doubt; see the notes after the results.", "values": {"mean_charges_e": {"Ta": 1.15, "Ni": -0.88, "P": -1.42}, "charges_of_unlike_sites_e": {"Ta1": 1.13, "Ta2": 1.18}, "mean_basin_volumes_Å3": {"Ta": 14.2, "Ni": 12.7, "P": 16.0}}, "structure": {"cell": {"a": 3.501, "b": 3.451, "c": 9.434}, "sites": [["Ta", "2a", 0, 0, 0], ["Ta", "2b", 0.5, 0, 0.3115], ["Ni", "2a", 0, 0, 0.7247], ["P", "2b", 0.5, 0, 0.588]], "relaxed_in": "r²SCAN", "starting_structure": "a calculated one from the Alexandria database"}, "ground_state": {"method": "r²SCAN", "program": "our DFT code", "energy_above_hull_meV_per_atom": 30, "magnetic_order": "none"}, "notes_on_the_results": {"notes": ["The remaining notes are on the crystal's structure and ground state.", "The crystal lies 30 meV per atom above another structure of this formula, one from Alexandria in space group P2_1/m."]}, "run_times": {"this_property": ["Our DFT code, r²SCAN single point with Bader charges (4 atoms, 3,840 k-points): 39 s on 4 vCPUs (AMD EPYC)."]}}